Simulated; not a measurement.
{"material": "GaN/In₀.₃₇₅Al₀.₆₂₅N on GaN(0001)", "family": "junctions of wurtzite nitrides and oxides", "design": {"substrate": "GaN", "face": "0001", "first": "GaN", "second": "In0.375Al0.625N"}, "junction": "GaN/In₀.₃₇₅Al₀.₆₂₅N on GaN(0001)", "substrate": "GaN", "face": "0001", "method": "VASP 6.6.1, with our DFT code for larger cells. Each layer is strained to the substrate's lattice and relaxed in r²SCAN+rVV10. Its band edges are HSE06's, plus the shift that spin–orbit coupling gives the valence edge in r²SCAN. A superlattice of the two, relaxed in r²SCAN, lines them up. An alloy's conduction edge is the centre of its lowest unfolded valley. For the second layer, our DFT code then relaxed the small cell and several random ones of 256 atoms in r²SCAN+rVV10, under the same strain, and calculated their levels in HSE06. The random cells' mean edges take the place of the small cell's. They are lined up with that cell by the mean potential at their atoms. The two programs' energies are matched at the small cell's highest filled and lowest empty levels, and our DFT code's unfolded weights are scaled to match VASP's in the small cell. The superlattice, the spin–orbit shift and the structures that are shown are the small cell's.", "check_against_measurements": {"summary": "Against ten measured wurtzite junctions, all with GaN or ZnO as one side, changes in the barrier for holes were worse than predicting none. That comes from ScAlN on GaN, which missed a second-hand value (Jin et al., 2020, as quoted by Lonergan et al., 2026) by 0.79 eV. Our DFT code gives the same barrier within 0.01, and the cause is unchecked. Scandium was left out of these rules after that was seen. The other nine missed by 0.07 on average, where their measured barriers average only 0.11 and none is over 0.25, so they miss the bar too. Of four barriers for electrons, two came out at about half the measured value, and one at over twice it. Larger barriers are unchecked, and the gaps weren't scored.", "properties": {"barrier for electrons": {"bar": "missed, with only four measured junctions against the six needed, which were 0.18 eV off on barriers that average 0.33", "least_change_taken_as_resolved": "0.35 eV"}, "barrier for holes": {"bar": "missed, with an error in a change of 0.25 eV, or 0.09 without one junction with scandium, where predicting no change has 0.17 and the bar is half of that", "least_change_taken_as_resolved": "0.35 eV"}}, "failed": {"barrier for holes, counting one junction with scandium, which was then left out of the family": "an error in a change of 0.25 eV, against a bar of 0.09 and 0.17 for predicting no change"}}, "limits": "The atoms are at rest and the interfaces abrupt. Each layer is taken as coherent and uniform, whether or not it could be grown so. This method's gaps are mostly too small, by up to about 0.3 eV in cubic III–V compounds, 0.5 in cubic II–VI ones and 0.9 in ZnO, so it can close a narrow gap that is really open. On this polar face the layers' polarisation gives them fields. The barriers are the steps at the interfaces, without those. In the second layer, the small cell lines indium up in a chain, which tends to lift and split its top valence levels. That is why the edges are from larger cells. The splitting and the structures that are shown, the superlattice's too, have the chain, and aren't the random alloy's. The random cells' standard errors are only from the scatter between them, and their edges aren't known to have converged with their size. In the second layer, the highest level of some random cells is a tail state with little of Γ's weight, and their band itself lies lower. The line-up is the mean over two cuts of the alloy's cell, of which the first is shown. The check against measurements was made without the larger cells, so it doesn't test that step.", "definition": "A barrier is the step in energy that a carrier meets in passing from the first layer into the second, as the mean of the superlattice's two interfaces. For electrons it is the second layer's conduction edge less the first's, and for holes the first layer's valence edge less the second's.", "barriers_eV": {"HSE06": {"electrons": -0.446, "holes": 0.099}, "HSE06 with spin–orbit coupling": {"electrons": -0.446, "holes": 0.105}}, "alignment_as_calculated": "of type II, with electrons in the second layer and holes in the first, whose edges lie 2.78 eV apart, though its smaller barrier is near enough to zero for the method's error to change the type", "fields_along_0001_in_the_superlattices_layers_MV_per_cm": [0.7, -2.7], "first_layer": {"material": "GaN", "cell": "four atoms", "unstrained_a_by_Vegards_law_A": 3.182, "mean_strain_in_plane_percent": 0.0, "strain_along_growth_axis_percent": -0.0, "mean_tensile_stress_in_plane_GPa": 0.0, "mean_bond_lengths_A": {"Ga–N": 1.947}, "band_gap_eV": {"HSE06": 3.224, "HSE06 with spin–orbit coupling": 3.223}, "HSE06_valleys_above_conduction_edge_eV": {"Γ": [-0.0], "U": [2.18, 2.18, 2.18], "K": [3.11], "M": [3.15, 3.15, 3.15]}, "r2SCAN_splitting_of_top_two_valence_bands_eV": 0.004, "structure_before_relaxing": {"cell_A": [[3.182, 0.0, 0.0], [-1.591, 2.756, 0.0], [0.0, 0.0, 5.181]], "symbols": ["Ga", "N", "Ga", "N"], "positions_A": [[0.0, 1.837, 1.295], [0.0, 1.837, 3.238], [1.591, 0.919, 3.886], [1.591, 0.919, 0.648]]}, "structure_after_relaxing": {"cell_A": [[3.182, 0.0, 0.0], [-1.591, 2.756, 0.0], [0.0, 0.0, 5.181]], "symbols": ["Ga", "N", "Ga", "N"], "positions_A": [[0.0, 1.837, 1.291], [0.0, 1.837, 3.243], [1.591, 0.919, 3.881], [1.591, 0.919, 0.652]]}}, "second_layer": {"material": "In0.375Al0.625N", "cell": "one special quasirandom structure of 32 atoms, and 12 random cells of 256 for its edges", "unstrained_a_by_Vegards_law_A": 3.267, "mean_strain_in_plane_percent": -2.6, "strain_along_growth_axis_percent": 2.07, "mean_tensile_stress_in_plane_GPa": -9.8, "mean_bond_lengths_A": {"Al–N": 1.901, "In–N": 2.098}, "band_gap_eV": {"HSE06": 2.877, "HSE06 with spin–orbit coupling": 2.882}, "standard_errors_of_the_random_cells_mean_eV": {"valence_edge": 0.026, "conduction_edge": 0.007, "gap": 0.031}, "small_cells_HSE06_valleys_above_its_own_conduction_edge_eV": {"Γ": [0.0], "U": [2.12, 2.1, 2.11], "K": [2.55], "M": [2.95, 2.96, 3.04]}, "small_cells_r2SCAN_splitting_of_top_two_valence_bands_by_strain_and_its_low_symmetry_eV": 0.041, "small_cells_own_highest_level_above_the_valence_edge_eV": 0.135, "structure_before_relaxing": {"cell_A": [[6.364, 0.0, 0.0], [-3.182, 5.511, 0.0], [0.0, 0.0, 10.665]], "symbols": ["In", "N", "Al", "N", "Al", "N", "In", "N", "Al", "N", "In", "N", "Al", "N", "Al", "N", "Al", "N", "Al", "N", "Al", "N", "In", "N", "Al", "N", "Al", "N", "In", "N", "In", "N"], "positions_A": [[0.0, 1.837, 1.333], [0.0, 1.837, 3.333], [1.591, 0.919, 4.0], [1.591, 0.919, 0.667], [0.0, 1.837, 6.666], [0.0, 1.837, 8.666], [1.591, 0.919, 9.332], [1.591, 0.919, 5.999], [-1.591, 4.593, 1.333], [-1.591, 4.593, 3.333], [0.0, 3.674, 4.0], [0.0, 3.674, 0.667], [-1.591, 4.593, 6.666], [-1.591, 4.593, 8.666], [0.0, 3.674, 9.332], [0.0, 3.674, 5.999], [3.182, 1.837, 1.333], [3.182, 1.837, 3.333], [4.773, 0.919, 4.0], [4.773, 0.919, 0.667], [3.182, 1.837, 6.666], [3.182, 1.837, 8.666], [4.773, 0.919, 9.332], [4.773, 0.919, 5.999], [1.591, 4.593, 1.333], [1.591, 4.593, 3.333], [3.182, 3.674, 4.0], [3.182, 3.674, 0.667], [1.591, 4.593, 6.666], [1.591, 4.593, 8.666], [3.182, 3.674, 9.332], [3.182, 3.674, 5.999]]}, "structure_after_relaxing": {"cell_A": [[6.364, 0.0, 0.0], [-3.182, 5.511, 0.0], [0.0, 0.0, 10.716]], "symbols": ["In", "N", "Al", "N", "Al", "N", "In", "N", "Al", "N", "In", "N", "Al", "N", "Al", "N", "Al", "N", "Al", "N", "Al", "N", "In", "N", "Al", "N", "Al", "N", "In", "N", "In", "N"], "positions_A": [[0.008, 1.855, 1.42], [0.012, 1.689, 3.514], [1.591, 0.891, 4.064], [1.73, 0.857, 0.769], [-0.011, 1.829, 6.64], [-0.012, 1.976, 8.561], [1.614, 0.923, 9.341], [1.591, 0.894, 5.998], [-1.586, 4.609, 1.392], [-1.698, 4.679, 3.277], [-0.011, 3.7, 4.064], [-0.028, 3.817, 0.605], [-1.595, 4.57, 6.647], [-1.496, 4.513, 8.54], [-0.036, 3.678, 9.337], [-0.107, 3.606, 6.138], [3.167, 1.819, 1.497], [3.17, 1.823, 3.412], [4.774, 0.91, 4.026], [4.624, 0.866, 0.835], [3.201, 1.847, 6.518], [3.184, 1.871, 8.37], [4.736, 0.965, 9.425], [4.786, 1.03, 5.917], [1.562, 4.599, 1.389], [1.7, 4.663, 3.299], [3.199, 3.689, 3.95], [3.177, 3.654, 0.922], [1.639, 4.585, 6.715], [1.485, 4.517, 8.807], [3.218, 3.635, 9.487], [3.321, 3.622, 5.854]]}}, "superlattice_before_relaxing": {"cell_A": [[6.364, 0.0, 0.0], [-3.182, 5.511, 0.0], [0.0, 0.0, 31.616]], "symbols": ["Ga", "N", "Ga", "N", "Ga", "N", "Ga", "N", "Ga", "N", "Ga", "N", "Ga", "N", "Ga", "N", "Ga", "N", "Ga", "N", "Ga", "N", "Ga", "N", "Ga", "N", "Ga", "N", "Ga", "N", "Ga", "N", "Ga", "N", "Ga", "N", "Ga", "N", "Ga", "N", "Ga", "N", "Ga", "N", "Ga", "N", "Ga", "N", "In", "N", "Al", "N", "Al", "N", "In", "N", "Al", "N", "In", "N", "Al", "N", "Al", "N", "Al", "N", "Al", "N", "Al", "N", "In", "N", "Al", "N", "Al", "N", "In", "N", "In", "N", "In", "N", "Al", "N", "Al", "N", "In", "N", "Al", "N", "Al", "N", "Al", "N", "Al", "N"], "positions_A": [[0.0, 1.837, 1.291], [-0.0, 1.837, 3.243], [1.591, 0.919, 3.881], [1.591, 0.919, 0.652], [0.0, 1.837, 6.471], [-0.0, 1.837, 8.423], [1.591, 0.919, 9.062], [1.591, 0.919, 5.833], [0.0, 1.837, 11.652], [-0.0, 1.837, 13.604], [1.591, 0.919, 14.243], [1.591, 0.919, 11.014], [-1.591, 4.593, 1.291], [-1.591, 4.593, 3.243], [-0.0, 3.674, 3.881], [0.0, 3.674, 0.652], [-1.591, 4.593, 6.471], [-1.591, 4.593, 8.423], [-0.0, 3.674, 9.062], [0.0, 3.674, 5.833], [-1.591, 4.593, 11.652], [-1.591, 4.593, 13.604], [-0.0, 3.674, 14.243], [0.0, 3.674, 11.014], [3.182, 1.837, 1.291], [3.182, 1.837, 3.243], [4.773, 0.919, 3.881], [4.773, 0.919, 0.652], [3.182, 1.837, 6.471], [3.182, 1.837, 8.423], [4.773, 0.919, 9.062], [4.773, 0.919, 5.833], [3.182, 1.837, 11.652], [3.182, 1.837, 13.604], [4.773, 0.919, 14.243], [4.773, 0.919, 11.014], [1.591, 4.593, 1.291], [1.591, 4.593, 3.243], [3.182, 3.674, 3.881], [3.182, 3.674, 0.652], [1.591, 4.593, 6.471], [1.591, 4.593, 8.423], [3.182, 3.674, 9.062], [3.182, 3.674, 5.833], [1.591, 4.593, 11.652], [1.591, 4.593, 13.604], [3.182, 3.674, 14.243], [3.182, 3.674, 11.014], [0.008, 1.855, 16.963], [0.012, 1.689, 19.057], [1.591, 0.891, 19.607], [1.73, 0.857, 16.312], [-0.011, 1.829, 22.183], [-0.012, 1.976, 24.103], [1.614, 0.923, 24.884], [1.591, 0.894, 21.541], [-1.586, 4.609, 16.935], [-1.698, 4.679, 18.819], [-0.011, 3.7, 19.606], [-0.028, 3.817, 16.147], [-1.595, 4.57, 22.19], [-1.496, 4.513, 24.083], [-0.036, 3.678, 24.88], [-0.107, 3.606, 21.68], [3.167, 1.819, 17.04], [3.17, 1.823, 18.955], [4.774, 0.91, 19.568], [4.624, 0.866, 16.378], [3.201, 1.847, 22.061], [3.184, 1.871, 23.913], [4.736, 0.965, 24.968], [4.786, 1.03, 21.459], [1.562, 4.599, 16.932], [1.7, 4.663, 18.841], [3.199, 3.689, 19.493], [3.177, 3.654, 16.465], [1.639, 4.585, 22.257], [1.485, 4.517, 24.35], [3.218, 3.635, 25.03], [3.321, 3.622, 21.397], [0.008, 1.855, 27.679], [0.012, 1.689, 29.773], [1.591, 0.891, 30.322], [1.73, 0.857, 27.027], [-1.586, 4.609, 27.651], [-1.698, 4.679, 29.535], [-0.011, 3.7, 30.322], [-0.028, 3.817, 26.863], [3.167, 1.819, 27.756], [3.17, 1.823, 29.671], [4.774, 0.91, 30.284], [4.624, 0.866, 27.093], [1.562, 4.599, 27.647], [1.7, 4.663, 29.557], [3.199, 3.689, 30.208], [3.177, 3.654, 27.181]]}, "superlattice_after_relaxing": {"cell_A": [[6.364, 0.0, 0.0], [-3.182, 5.511, 0.0], [0.0, 0.0, 31.616]], "symbols": ["Ga", "N", "Ga", "N", "Ga", "N", "Ga", "N", "Ga", "N", "Ga", "N", "Ga", "N", "Ga", "N", "Ga", "N", "Ga", "N", "Ga", "N", "Ga", "N", "Ga", "N", "Ga", "N", "Ga", "N", "Ga", "N", "Ga", "N", "Ga", "N", "Ga", "N", "Ga", "N", "Ga", "N", "Ga", "N", "Ga", "N", "Ga", "N", "In", "N", "Al", "N", "Al", "N", "In", "N", "Al", "N", "In", "N", "Al", "N", "Al", "N", "Al", "N", "Al", "N", "Al", "N", "In", "N", "Al", "N", "Al", "N", "In", "N", "In", "N", "In", "N", "Al", "N", "Al", "N", "In", "N", "Al", "N", "Al", "N", "Al", "N", "Al", "N"], "positions_A": [[-0.016, 1.777, 1.285], [-0.011, 1.801, 3.245], [1.585, 0.904, 3.898], [1.585, 0.882, 0.582], [-0.007, 1.828, 6.497], [-0.001, 1.831, 8.456], [1.587, 0.913, 9.11], [1.587, 0.909, 5.853], [0.005, 1.841, 11.734], [0.01, 1.851, 13.71], [1.628, 0.921, 14.302], [1.592, 0.921, 11.071], [-1.636, 4.58, 1.312], [-1.617, 4.579, 3.26], [-0.01, 3.652, 3.868], [-0.016, 3.654, 0.827], [-1.594, 4.581, 6.497], [-1.589, 4.587, 8.456], [-0.0, 3.667, 9.109], [-0.007, 3.661, 5.836], [-1.588, 4.591, 11.71], [-1.586, 4.595, 13.665], [0.014, 3.709, 14.331], [0.006, 3.673, 11.069], [3.166, 1.823, 1.243], [3.172, 1.824, 3.216], [4.759, 0.904, 3.898], [4.745, 0.882, 0.575], [3.175, 1.824, 6.511], [3.181, 1.829, 8.466], [4.775, 0.913, 9.11], [4.763, 0.909, 5.854], [3.188, 1.846, 11.7], [3.195, 1.859, 13.647], [4.759, 0.92, 14.309], [4.783, 0.921, 11.07], [1.606, 4.582, 1.311], [1.597, 4.58, 3.259], [3.172, 3.65, 3.911], [3.166, 3.664, 0.533], [1.58, 4.58, 6.497], [1.587, 4.587, 8.456], [3.182, 3.671, 9.1], [3.175, 3.658, 5.862], [1.601, 4.592, 11.71], [1.61, 4.596, 13.665], [3.194, 3.679, 14.341], [3.188, 3.679, 11.053], [0.022, 1.831, 16.917], [0.029, 1.709, 19.019], [1.61, 0.913, 19.553], [1.746, 0.865, 16.236], [-0.0, 1.847, 22.136], [-0.008, 1.986, 24.068], [1.611, 0.93, 24.868], [1.604, 0.91, 21.498], [-1.582, 4.63, 16.894], [-1.695, 4.7, 18.781], [0.01, 3.726, 19.537], [0.02, 3.839, 16.293], [-1.583, 4.584, 22.145], [-1.494, 4.525, 24.049], [-0.037, 3.686, 24.846], [-0.097, 3.622, 21.627], [3.196, 1.835, 16.928], [3.195, 1.843, 18.875], [4.792, 0.936, 19.53], [4.654, 0.864, 16.25], [3.208, 1.859, 22.035], [3.181, 1.875, 23.893], [4.741, 0.975, 24.939], [4.792, 1.047, 21.427], [1.62, 4.627, 16.909], [1.739, 4.693, 18.814], [3.22, 3.702, 19.458], [3.198, 3.679, 16.325], [1.646, 4.599, 22.218], [1.486, 4.526, 24.319], [3.22, 3.645, 25.0], [3.329, 3.63, 21.367], [-0.015, 1.86, 27.677], [-0.02, 1.688, 29.784], [1.577, 0.888, 30.289], [1.709, 0.857, 27.027], [-1.603, 4.602, 27.642], [-1.72, 4.659, 29.543], [-0.022, 3.7, 30.345], [-0.046, 3.816, 26.842], [3.154, 1.822, 27.737], [3.156, 1.823, 29.66], [4.743, 0.885, 30.278], [4.609, 0.867, 27.071], [1.544, 4.597, 27.62], [1.673, 4.652, 29.53], [3.158, 3.685, 30.21], [3.162, 3.655, 27.158]]}, "run_times": ["r²SCAN+rVV10 relaxation of the 32-atom cell in our DFT code (32 atoms): 16 s on 16 vCPUs (AMD EPYC).", "HSE06 levels of the 32-atom cell in our DFT code (32 atoms): 35 s on 16 vCPUs (Intel Xeon).", "r²SCAN+rVV10 relaxation of a random cell of 256 atoms in our DFT code, 12 runs (256 atoms): 134 to 460 s each on 32 vCPUs (AMD EPYC, Intel Xeon).", "HSE06 levels of a random cell of 256 atoms in our DFT code, 6 runs (256 atoms): 118 to 379 s each on 32 vCPUs (Intel Xeon).", "HSE06 levels of a random cell of 256 atoms in our DFT code, 6 runs (256 atoms): 13 to 16 s each on one H100."]}